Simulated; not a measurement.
{"film": "amorphous Ga–Zn oxide (Ga:Zn = 1:5)", "defect": "an oxygen vacancy", "method": "Plane-wave PAW DFT in VASP 6.6.1, with the potentials In_d, Ga_d_GW, Zn, O and H, at 450 eV, in a periodic amorphous cell of about 72 metal atoms, made self-consistent at the one k-point (¼, ¼, ¼). Each run begins with a rough one in PBEsol, which in a charged cell gives a BRMIX warning, as it starts from neutral atoms. Every run is a single point at a structure that r²SCAN relaxed in our DFT code, in a cell that a learned potential had quenched. A defect's structure is a minimum from a search about one site. It needn't be the lowest there, nor its charge the stable one. The cell has one defect for about 100 O, and a uniform background cancels any charge. Its O are matched to the perfect film's by the least movement, which also names any vacant site, and a distance from the defect is from the nearest of that site and its H. r²SCAN and LAK are meta-GGAs, and HSE06 is a screened hybrid. A shift is a core electron's binding energy, as XPS sees it, less its element's mean in the perfect cell. An initial-state shift has no hole, and is that of the depth of r²SCAN's 1s level, for the metals too. A shift with the hole comes from the cost in total energy of taking an electron from one atom's O 1s, In 3d, Ga 2p or Zn 2p shell and out of the cell, while the valence electrons relax, without spin, and the atoms and the other core electrons are held. That cost less the 1s level's depth is set against its mean over eight O, or two atoms of that metal, drawn at random from the perfect cell, and the difference is added to the initial-state shift. A defect's cell is aligned with the perfect one on the levels of the half of the atoms that lie furthest from the defect. The atoms described are any hydroxyl's O, the nearest metal to any H on metal and, where electrons are trapped, the nearby metal or pair of metals whose spheres gain most s electrons in r²SCAN. Beside an H, those must also match the metals that hold the electrons in our DFT code. If that leaves no O or no metal, the most changed one is added, which is that within 4 Å whose 1s level the defect moves most, up or down. In, Ga and Zn count as bonded to O within 2.65, 2.35 and 2.5 Å, and to H within 2.45, 2.2 and 2.25, and H to O within 1.3.", "film's_making": "The film is modelled by 7 cubic, periodic and stoichiometric cells of 150 atoms, with no surface and no hydrogen of their own. A learned potential cooled each from a melt, at 30 K/ps from 1,900 to 700 K, at no pressure. Most compositions were cooled more slowly, but those like this one then tend to crystallise. 1 more of this film's cells was dropped for beginning to crystallise. r²SCAN relaxed the cells to zero pressure, though a cube keeps a shear stress of about 1 GPa, and aged them: it put a vacancy (neutral, and +2) or a proton at each O, or a hydride beside each metal atom, relaxed, undid that and relaxed again, and kept any form that was over 0.04 eV lower with no O–O or metal–metal bond. A wider search can still find lower ones. A sputtered or ALD film isn't made so, and its structure may differ.", "known_errors": "An initial-state shift can have the wrong sign beside a defect: in our first 450 or so defects, r²SCAN's hole added 0.4 to 1.0 eV at a hydroxyl, and took 0.3 to 1.0 eV from a metal with trapped electrons, 0.2 ± 0.1 from a hydride's metal and 0.1 ± 0.2 from an O beside a vacancy. Beside a charged defect that was alone, with no free carriers, the shifts would be roughly 0.2 eV higher for each positive charge and lower for each negative one, which can be 100% of them, and that isn't added. The few drawn atoms leave the zero of the shifts with a hole unsure by about 0.04 eV, or 8% of a shift of 0.5 eV. In five defects' cells, a cutoff of 600 eV or four k-points moved r²SCAN's shifts by at most 0.01 eV, or 2% of their mean size. Between gases, such shifts were within about 5% of those of PySCF with all electrons, though each metal had only two or three gases. No larger cell was tried, and no second code has repeated a film.", "lab_check": "Against hydroxyls' measured O 1s shifts in eight crystalline hydroxides and oxyhydroxides, r²SCAN's were 14% (0.16 eV) off on average, mostly too small, which passes our bar of 25%. LAK's and HSE06's were 12% off. In amorphous InGaZnO₄, ZnGa₂O₄ and ZnAl₂O₄, seven separations of O 1s from a metal's line, less the same in that metal's own oxide, were 92% (0.23 eV) off in r²SCAN, which misses that bar, though the sources themselves scatter by 0.1 to 0.3 eV. The shifts of metal–metal bonds in GaSe and InSe had the right sign and were 33% too small, but are too few for a test. No shift at a vacancy or a hydride was checked.", "series": "XPS shifts: oxygen vacancies in amorphous Ga–Zn oxide (Ga:Zn = 1:5)", "cell": {"name": "cell 3, site 146", "atoms_with_no_defect": "Ga12 Zn60 O78", "side_Å": 12.41, "film's_density_g/cm³": 5.27}, "charge": "0", "metals_about_the_vacant_site_in_the_perfect_film": "GaZn3", "atoms_within_4_Å_of_the_defect_or_described_below,_by_their_numbers_in_this_cell,_xyz_in_Å": "the vacant site: 0.00 0.00 0.00; Zn 67: 1.11 -1.06 -0.17; Zn 66: -1.02 0.05 1.26; Zn 27: -0.87 -0.07 -1.37; O 140: -1.03 1.88 -1.30; Ga 11: 0.40 2.57 -0.41; O 105: 0.25 -0.07 2.80; O 77: 0.84 2.38 1.37; O 121: 2.61 -0.54 -1.44; O 80: 1.84 1.99 -1.44; O 104: 0.69 -2.77 -1.17; O 93: -2.36 1.63 1.32; Zn 35: 2.12 -0.21 2.41; O 98: -0.01 -0.28 -3.21; O 101: 2.15 -2.01 1.39; O 100: -2.51 -1.00 -1.92; Zn 52: 1.67 0.67 -2.84; Zn 60: -2.81 2.18 -0.60; O 146: -2.29 -0.79 2.69; Zn 48: 0.58 -2.11 -2.99; Zn 46: 3.53 1.04 -0.57; Zn 15: 0.36 1.81 3.25; O 86: 3.52 0.69 1.43; Zn 25: -0.67 -3.84 -0.29", "atoms": [{"line": "O 1s of atom 140", "is": "the most changed O within 4 Å", "neighbours_(and_how_many_O_each_metal_has)": "Ga at 1.82 Å (4 O), Zn at 1.93 Å (4 O), Zn at 1.96 Å (3 O)", "from_the_defect_Å": 2.5, "in_the_perfect_film": "Ga at 1.86 Å (4 O), Zn at 2.00 Å (4 O), Zn at 2.01 Å (4 O), Zn at 2.16 Å (4 O)", "moved_from_there_Å": 0.23, "initial-state_shift_in_r²SCAN_eV": -0.56, "of_which_the_change_from_the_perfect_film_eV": -0.36, "shift_with_the_hole_eV": {"r²SCAN": -0.7, "LAK": -0.73, "HSE06": -0.76}}, {"line": "Zn 2p of atom 67", "is": "a metal with a share of the trapped electrons", "neighbours": "O at 2.02, 2.03 and 2.11 Å; nearest metal Zn at 2.51 Å", "from_the_defect_Å": 1.54, "in_the_perfect_film": "O at 1.95, 1.97, 1.98 and 1.99 Å; nearest metal Zn at 2.86 Å", "moved_from_there_Å": 0.46, "s_electrons_gained_in_r²SCAN": 0.06, "initial-state_shift_in_r²SCAN_eV": 0.78, "of_which_the_change_from_the_perfect_film_eV": 0.76, "shift_with_the_hole_eV": {"r²SCAN": 0.0, "LAK": 0.04, "HSE06": -0.04}}, {"line": "Zn 2p of atom 27", "is": "a metal with a share of the trapped electrons", "neighbours": "O at 1.96, 1.97 and 2.04 Å; nearest metal Zn at 2.51 Å", "from_the_defect_Å": 1.63, "in_the_perfect_film": "O at 1.92, 1.94, 2.01 and 2.02 Å; nearest metal Ga at 2.74 Å", "moved_from_there_Å": 0.46, "s_electrons_gained_in_r²SCAN": 0.05, "initial-state_shift_in_r²SCAN_eV": 0.46, "of_which_the_change_from_the_perfect_film_eV": 0.42, "shift_with_the_hole_eV": {"r²SCAN": -0.32, "LAK": -0.33, "HSE06": -0.37}}], "other_atoms_within_4_Å": {"columns": "the atom (and its neighbours), its distance from the defect in Å, its initial-state shift in r²SCAN, and the change in that from the perfect film, in eV", "rows": ["Zn 66 (3 O, was 4 O) 1.63 0.49 0.50", "Ga 11 (4 O) 2.63 -0.23 -0.12", "O 105 (Zn4) 2.81 -0.22 0.05", "O 77 (GaZn2) 2.87 -0.34 -0.10", "O 121 (Zn4) 3.03 -0.29 -0.11", "O 80 (GaZn3) 3.07 -0.39 -0.18", "O 104 (Zn4) 3.08 -0.17 -0.08", "O 93 (Zn4) 3.16 -0.35 -0.22", "Zn 35 (4 O) 3.22 0.49 0.07", "O 98 (Zn4) 3.22 -0.14 -0.18", "O 101 (Zn5, was Zn4) 3.26 0.36 -0.02", "O 100 (Zn4) 3.32 0.06 -0.13", "Zn 52 (4 O) 3.36 -0.20 -0.18", "Zn 60 (4 O) 3.60 -0.45 -0.17", "O 146 (Zn4) 3.62 -0.45 -0.21", "Zn 48 (4 O) 3.71 -0.09 -0.07", "Zn 46 (5 O) 3.72 -0.29 -0.03", "Zn 15 (4 O) 3.74 0.17 -0.02", "O 86 (Zn4) 3.86 -0.04 -0.03", "Zn 25 (4 O) 3.91 -0.07 0.20"]}, "initial-state_shifts_in_r²SCAN_of_the_cell's_77_O": {"mean_change_from_the_perfect_film_of_the_12_within_4_Å_eV": -0.13, "greatest_eV": {"here": 0.71, "at_the_same_sites_in_the_perfect_film": 0.77}, "number_over_+0.8_eV": {"here": 0, "at_the_same_sites_in_the_perfect_film": 0}}, "mean_seconds_for_one_hole_on_16_vCPUs,_with_the_last_two_starting_from_r²SCAN's_orbitals": {"the start in PBEsol": 196, "r²SCAN": 227, "LAK": 326, "HSE06": 2071}, "run_times": ["r²SCAN ground state, with core levels and field gradients, in VASP, 2 runs (149 to 150 atoms): 329 to 513 s each on 16 vCPUs (AMD EPYC).", "single points with a core hole in r²SCAN, then LAK, then HSE06, in VASP, 3 runs (149 atoms): 2,576 to 3,043 s each on 16 vCPUs (AMD EPYC).", "LAK ground state, with core levels and field gradients, in VASP (149 atoms): 757 s on 16 vCPUs (AMD EPYC).", "HSE06 ground state, with core levels and field gradients, in VASP (149 atoms): 2,478 s on 16 vCPUs (AMD EPYC)."]}